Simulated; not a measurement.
{"formula": "Na2PdTe2", "space_group": "Cmc2_1", "property": "band gap", "method": {"name": "HSE06, without phonons or spin–orbit coupling, but for the values that name the coupling", "program": "our DFT code", "known_error": "In our tests on nine compounds of Pd, Pt or Ir without moments, none an oxide, fluoride or chloride, HSE06 missed the measured gap by 0.3 eV on average, either way."}, "notes": ["HSE06's band edges were sought on its k-mesh, at points where the ground state's bands lie at or near their edges, and where its own levels pointed to a narrower gap. So a place that symmetry doesn't fix is usually taken from those bands, and is only rough.", "The change that spin–orbit coupling makes to the gap is from HSE06 made self-consistent with it.", "Coordinates of k are in the reciprocal axes of the conventional cell."], "structure": {"cell": {"a": 3.951, "b": 11.342, "c": 11.978}, "sites": [["Na", "4a", 0, 0.0579, 0], ["Na", "4a", 0, 0.3259, 0.234], ["Pd", "4a", 0, 0.3617, 0.8844], ["Te", "4a", 0, 0.0513, 0.2619], ["Te", "4a", 0, 0.225, 0.5071]], "relaxed_in": "r²SCAN+rVV10", "starting_structure": "a guess, made by putting other elements into another crystal's structure, and relaxing or resizing it with learned potentials"}, "values": {"band_gap_eV": 1.08, "gap_type": "indirect", "valence_top_at": "zone-boundary point k = (0, 1, 0)", "conduction_bottom_at": "near k = (0.24, 0.23, 0)", "least_direct_gap_eV": 1.64, "least_direct_gap_at": "near k = (0.2, 0.57, 0)", "band_gap_with_spin_orbit_eV": 0.98, "least_direct_gap_with_spin_orbit_eV": 1.55}, "ground_state": {"method": "r²SCAN+rVV10", "program": "our DFT code", "energy_above_hull_meV_per_atom": 29, "band_gap_eV": 0.66, "band_gap_with_spin_orbit_eV": 0.62, "magnetic_order": "none"}, "notes_on_the_results": {"notes": ["The remaining notes are on the crystal's structure and ground state.", "An estimate puts this formula's other structure higher. It rests on a stored DFT result in VASP's r²SCAN+rVV10, shifted by a fit to the scale of our DFT code's r²SCAN+rVV10. Only the shift depends on a structure that a learned potential relaxed."]}, "run_times": {"this_property": ["Our DFT code, HSE06 single point with band energies, 2 runs (10 atoms): 17 s (12 k-points, bands at 2 k-points) and 54 s (96 k-points, bands at 3 k-points) on 16 vCPUs (Intel Xeon).", "Our DFT code, HSE06 single point (10 atoms, 96 k-points): 38 s on 16 vCPUs (Intel Xeon).", "Our DFT code, HSE06+SOC single point with band energies (10 atoms, 12 k-points, bands at 2 k-points): 76 s on 16 vCPUs (Intel Xeon).", "Together these used 49 vCPU-minutes."]}}